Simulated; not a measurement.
{"formula": "Ca2N", "space_group": "R-3m", "property": "phonon-limited electrical resistivity", "method": {"name": "Harmonic phonons and their coupling to the electrons by linear response in r²SCAN, without spin–orbit coupling, and then the Boltzmann equation, whose result our own script scales to the converged plasma energy", "program": "dft", "known_error": "In our tests it gave 0.35 to 1.6 times the measured resistivities of 37 compounds, and typically 0.85 times."}, "notes": ["The mesh of phonons stands for a supercell 14 Å wide. The electrons' smearing of 0.4 eV, with which the phonons were calculated, can hide a weak charge-density wave. For the sums over the Fermi surface, the phonons and their coupling were interpolated onto a much denser mesh.", "The resistivity that is given without an axis is the inverse of the conductivity's mean over directions, the mean free path is a mean too, and the plasma energy a root mean square.", "In our tests on 20 superconductors, λ in r²SCAN was typically 1.5 times the value inferred from experiment."], "values": {"resistivity_300K_microohm_cm": 9.8, "resistivity_by_axis_300K_microohm_cm": {"a": 6.7, "c": 140}, "resistivity_rise_300K_percent_per_K": 0.41, "resistivity_77K_microohm_cm": 0.89, "resistivity_of_8nm_wire_along_best_of_three_axes_300K_microohm_cm": 26, "current_weighted_mean_free_path_300K_nm": 34, "drude_lifetime_300K_fs": 63, "electronic_thermal_conductivity_by_wiedemann_franz_300K_W_per_m_K": 74, "plasma_energy_eV": 2.8, "plasma_energy_by_axis_eV": {"a": 3.4, "c": 0.88}, "root_mean_square_fermi_speed_1e6_m_per_s": 0.53, "states_of_both_spins_at_fermi_level_per_eV_per_atom": 0.26, "electron_phonon_coupling_lambda": 0.1, "transport_electron_phonon_coupling": 0.07, "phonon_energy_below_which_half_of_the_transport_coupling_lies_meV": 27, "phonon_energy_below_which_half_of_the_resistivity_at_77K_lies_meV": 21}, "measured": ["Measured: plasma energy 2.78 eV (Drude-Lorentz fit to reflectivity)."], "structure": {"cell": {"a": 3.58, "c": 19.207}, "sites": [["Ca", "6c", 0, 0, 0.2685], ["N", "3a", 0, 0, 0]], "relaxed_in": "r²SCAN+rVV10", "starting_structure": "a measured one from the Crystallography Open Database"}, "ground_state": {"method": "r²SCAN+rVV10", "program": "dft", "energy_above_hull_meV_per_atom": 0, "magnetic_order": "none"}, "notes_on_the_results": {"notes": ["The values aren't for the structure given, but for the one to which it relaxes again in r²SCAN without dispersion forces, where its volume is 1.2% larger.", "In μΩ cm, the resistivity is 1207 times the transport coupling, λ_tr, over the square of the plasma energy in eV, times 0.89 for how fully 300 K excites the phonons, and times 0.99 for the rest: the current favours the states that scatter least, and the bands change within kT of the Fermi level. The rise with temperature and the value at 77 K are by Ziman's formula, which at 77 K lay 10 to 80% above the full Boltzmann equation in our tests.", "The wire is a square one along a, the best of three directions at right angles, whose walls scatter every electron diffusely. Wires in other directions may differ: in our two tests on cubic metals, they gave up to 7% more in NiAl, and about twice as much in ReO₃.", "The mean free path isn't scaled to the converged plasma energy, and its convergence with the mesh for the Fermi surface wasn't checked. With an eighth of the points on the mesh for the Fermi surface, the resistivity comes out within 1%, and the wire's differs by under 1%. The full mesh's density of states is within 3% of the converged one. There were 2 runs, in which the phonons' mesh, the k-points and the Fermi surface's mesh stood for supercells of the following widths. At 12, 37 and 98 Å, some phonons came out imaginary between the calculated wavevectors. The run at 14, 43 and 115 Å gave this result. Since another run had very soft or imaginary phonons, the crystal may be nearly unstable, and the result is rougher than usual."]}, "run_times": {"this_property": ["r²SCAN single point (3 atoms, 196 k-points): 6 s on 4 vCPUs (AMD EPYC).", "r²SCAN relaxation (3 atoms, 578 k-points, 5 steps): 8 s on 4 vCPUs (AMD EPYC).", "r²SCAN relaxation (3 atoms, 3,200 k-points, 2 steps): 7 s on 16 vCPUs (AMD EPYC).", "r²SCAN DFPT electron–phonon coupling with its ground state, Boltzmann resistivity and Eliashberg equations, stopped early after an imaginary phonon (3 atoms, 675 k-points, 25-point q-mesh): 9.7 min on 16 vCPUs (AMD EPYC).", "r²SCAN DFPT electron–phonon coupling with its ground state, Boltzmann resistivity and Eliashberg equations (3 atoms, 864 k-points, 32-point q-mesh, 16,384-point fine k- and q-mesh): 16 min on 16 vCPUs (AMD EPYC).", "Together these used 6.9 vCPU-hours."]}}